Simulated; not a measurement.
{"material": "amorphous Ge₈S₅₀Te₄₂", "nominal_atomic_percent": {"Ge": 8.0, "S": 50.0, "Te": 42.0}, "how_its_cells_were_made": "A learned potential (a NEP) cooled 6 melts of about 100 atoms (starting temperature 1200 K) at 0.7 K/ps, under 0.3 GPa, and another, PET-MAD, annealed them. VASP, in r²SCAN+rVV10 without spin, then relaxed each glass's atoms and volume at 0 K. The melts were cooled under a load, which was chosen to bring six trial glasses near their measured densities. So fast a quench leaves more disorder than a real glass has, and the composition may really crystallise or unmix.", "cell": "Number 1 of 5. One cell's values scatter about the glass's.", "atoms_in_the_cell": {"Ge": 8, "S": 50, "Te": 42}, "structure": {"method": "A learned potential's quench, last relaxed in r²SCAN+rVV10 by our DFT code.", "cubic_cell_side_angstrom": 14.57, "positions_angstrom": {"Ge": [[3.69, 12.06, 8.91], [9.91, 9.64, 3.65], [6.59, 9.26, 4.57], [12.11, 3.85, 3.08], [13.23, 4.84, 14.41], [8.03, 7.93, 9.97], [6.37, 10.22, 7.9], [9.21, 8.8, 6.86]], "S": [[12.66, 3.87, 8.49], [12.25, 5.25, 4.86], [13.23, 2.68, 13.76], [6.13, 8.15, 8.82], [3.33, 12.71, 12.16], [1.29, 6.12, 5.8], [10.96, 9.24, 5.59], [9.9, 7.76, 8.71], [7.37, 0.2, 3.82], [0.68, 5.43, 0.32], [1.31, 1.25, 5.19], [2.1, 13.02, 0.81], [0.13, 13.53, 12.46], [2.08, 9.08, 0.08], [5.35, 8.36, 3.05], [8.72, 4.69, 7.47], [6.71, 9.11, 12.79], [0.42, 10.75, 2.96], [2.69, 12.61, 6.96], [8.47, 10.78, 7.55], [9.53, 13.96, 11.2], [11.67, 10.51, 2.6], [5.27, 12.93, 12.57], [8.03, 10.83, 3.79], [2.93, 10.0, 9.39], [0.59, 12.62, 3.79], [13.08, 6.84, 3.81], [10.35, 2.54, 3.56], [8.13, 9.69, 11.39], [5.1, 12.76, 2.78], [8.13, 6.07, 11.22], [0.91, 11.85, 7.73], [1.41, 9.88, 7.97], [7.77, 7.63, 5.62], [10.99, 2.57, 8.58], [13.45, 10.33, 10.54], [2.96, 13.61, 10.32], [13.76, 12.71, 5.3], [0.04, 1.72, 10.7], [10.08, 13.29, 4.2], [4.84, 9.57, 12.17], [11.6, 5.18, 1.37], [6.51, 14.07, 2.1], [13.13, 7.68, 7.54], [9.45, 7.7, 2.57], [9.54, 3.82, 9.2], [5.17, 10.21, 6.05], [5.88, 12.0, 9.14], [3.57, 3.6, 5.29], [13.69, 2.43, 2.55]], "Te": [[8.57, 13.49, 13.29], [5.65, 3.32, 0.91], [14.31, 8.02, 5.61], [12.08, 13.76, 11.86], [3.53, 14.31, 4.1], [1.28, 8.37, 12.53], [5.58, 0.84, 13.08], [12.66, 13.72, 9.05], [6.28, 1.52, 7.06], [12.15, 14.4, 4.48], [8.51, 4.09, 4.08], [10.58, 13.63, 6.7], [5.45, 1.8, 4.35], [12.12, 6.17, 12.44], [1.35, 3.13, 3.69], [9.56, 8.46, 0.32], [9.38, 1.14, 0.31], [2.96, 1.5, 12.85], [10.55, 11.8, 0.81], [0.02, 12.16, 14.37], [6.08, 4.76, 11.23], [11.98, 10.89, 12.44], [3.71, 7.37, 11.54], [7.71, 4.98, 1.67], [3.31, 3.24, 9.4], [1.9, 4.6, 11.25], [12.45, 13.87, 1.02], [14.06, 2.76, 6.83], [1.45, 7.59, 1.99], [2.11, 0.84, 0.82], [4.98, 5.59, 13.64], [2.8, 9.69, 3.34], [11.86, 2.83, 11.8], [6.38, 4.17, 7.62], [0.4, 6.32, 9.52], [2.48, 6.74, 7.76], [3.57, 5.32, 1.99], [9.37, 3.12, 13.07], [12.29, 8.28, 14.31], [12.18, 11.04, 8.63], [4.71, 5.62, 4.43], [1.11, 1.38, 8.71]]}}, "density": {"method": "The volume that VASP's r²SCAN+rVV10 gave after the learned potential's quench.", "known_error": "It was about 4% under the measured density in 32 chalcogenide glasses and films.", "g_per_cm3": 4.05}, "thermal_conductivity": {"method": "Calculated by the harmonic theory of Allen and Feldman, in r²SCAN+rVV10 without spin, by our plane-wave PAW DFT code. That relaxed the cell's atoms again at its volume, to 0.003 eV/Å, and found its force constants by perturbation theory, at 300 eV and Γ. They were interpolated to 4×4×4 wavevectors. The long-ranged forces of the Born charges are left out in this cell, and the levels there are smeared by 0.05 eV. A mode's diffusivity sums its couplings to the others by the heat flux, and we gave that sum's delta function a Gaussian's standard deviation of 0.41 meV, which is four spacings of the lower half of the modes. The modes have Bose–Einstein statistics, and the structure is frozen at every temperature. Anharmonicity, the long free paths of sound waves, any electrons' heat and a film's interfaces are left out.", "known_error": "It usually reads low, and it failed its check on changes. For about 35 chalcogenide glasses and films at room temperature, it gave a median of about 0.75 of the measured value, and 0.6 to 1.15 for eight in ten. Most bulk selenides read about 0.7, as did Ge₂Sb₂Te₅, the best-measured film, while one laboratory's films and two Te-rich glasses mostly read high. It followed the changes among bulk Ge–Ga–Se glasses, but among like tellurides it did worse than assuming none. Other temperatures are unchecked, and many such glasses soften or crystallise below 600 K.", "cautions": ["Some of these results are doubtful; see the notes after them."], "at_300_k_w_per_m_k": 0.126, "along_x_y_and_z_at_300_k_w_per_m_k": [0.136, 0.108, 0.134], "by_temperature_w_per_m_k": {"100 K": 0.116, "150 K": 0.122, "200 K": 0.124, "250 K": 0.125, "300 K": 0.126, "400 K": 0.127, "500 K": 0.127, "600 K": 0.127}, "notes_on_the_results": {"cautions": ["In this cell, some interpolated modes away from Γ are imaginary, and are left out.", "Its response to a field was very uneven, or off by over 10% by the program's estimate, so it was run again without the field."]}}, "notes_on_the_results": {"remarks": ["One melt gave no relaxation. The relaxation stalled."]}, "run_times": ["r²SCAN+rVV10 relaxation, perturbation theory with a field and Allen–Feldman sums in our DFT code (100 atoms): 704 s on 16 vCPUs (AMD EPYC).", "r²SCAN+rVV10 relaxation, perturbation theory and Allen–Feldman sums in our DFT code (100 atoms): 647 s on 16 vCPUs (AMD EPYC)."]}